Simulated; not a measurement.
{"formula": "AgBiPdF6", "space_group": "P4_2nm", "property": "relaxed structure and formation energy", "method": {"name": "r²SCAN", "program": "dft", "known_error": "On oxides and halides in our tests, it missed measured formation enthalpies by 0.07 eV per atom and volumes by 1% on average. Its competing phases and elements may have used any of our builds. Put on one zero, their energies agreed within 0.13 meV per atom in nine of ten, but about one magnetic run in fifty ended in another state."}, "notes": ["The values with spin–orbit coupling rest on a further run, with no atom moved and the spins started along c. All the others leave it out. In our tests on four compounds of Pb, formation energies lay 0.12 eV per atom below measured enthalpies on average without the coupling, and 0.03 below with it.", "The hull is built from a list of measured and predicted phases of these elements, in the same method. Most of those were relaxed by a learned potential and then loosely by DFT, which in a few left the potential's cell as it was.", "In our tests the cohesive energies of 22 transition metals missed by 0.4 eV per atom on average, and a compound carries its elements' errors in proportion.", "Without spin–orbit coupling, which lowers free atoms of Tl, Pb, Bi and Po, the cohesive energy is too high.", "A label such as F1 counts that element's sites, in the structure's order.", "Our list of phases has no other structure of this formula, so none was compared.", "Its gap is called direct or indirect in the zone of the magnetic cell, which is twice as large as the crystal's primitive cell and folds its bands.", "With spin–orbit coupling a gap in r²SCAN is usually too narrow, so it needn't be nearer the real one than the gap without.", "r²SCAN can choose the wrong magnetic order, or give one to a crystal that really has none."], "caution": "Some of these results are doubtful; see the notes after them.", "structure": {"cell": {"a": 5.253, "c": 10.773}, "sites": [["Ag", "2a", 0, 0, 0], ["Bi", "2a", 0, 0, 0.332], ["Pd", "2a", 0, 0, 0.666], ["F", "4c", 0.1822, 0.1822, 0.5055], ["F", "4c", 0.1962, 0.1962, 0.817], ["F", "4c", 0.207, 0.207, 0.1793]], "relaxed_in": "r²SCAN", "before_relaxation": {"source": "a calculated one from the Alexandria database", "space_group": "P4_2nm", "cell": {"a": 5.347, "c": 10.833}, "sites": [["Ag", "2a", 0, 0, 0], ["Bi", "2a", 0, 0, 0.3313], ["Pd", "2a", 0, 0, 0.6662], ["F", "4c", 0.1812, 0.1812, 0.5036], ["F", "4c", 0.1982, 0.1982, 0.8179], ["F", "4c", 0.2077, 0.2077, 0.1791]]}}, "values": {"formation_energy_eV_per_atom": -1.823, "energy_above_hull_meV_per_atom": 78, "cohesive_energy_eV_per_atom": 3.44, "band_gap_eV": 1.5, "gap_is_direct": true, "least_direct_gap_eV": 1.5, "density_g_per_cm3": 6.0, "volume_Å3_per_atom": 16.52, "magnetic_order": "antiferromagnetic", "kind_of_order_is_decided_in_this_method": true, "net_moment_μB_per_formula_unit": 0.0, "formation_energy_with_spin_orbit_eV_per_atom": -1.757, "band_gap_with_spin_orbit_eV": 1.38, "dimensions_of_bonding": 3, "is_polar": true, "nearest_neighbours_Å": {"Pd–F": 2.18, "Bi–F": 2.25, "Ag–F": 2.36}, "neighbours": {"Ag": "6 F (2 at 2.36, 2 at 2.45 and 2 at 2.47 Å) [AgF₆ octahedron, angles 73 to 105°]", "Bi": "6 F (2 at 2.25, 2 at 2.26 and 2 at 2.31 Å) [BiF₆ octahedron, angles 72 to 101°]", "Pd": "6 F (4 at 2.18 and 2 at 2.20 Å) [PdF₆ octahedron, angles 76 to 100°]", "F1": "1 Pd at 2.20 Å, 1 Bi at 2.31 Å and 1 Ag at 2.36 Å", "F2": "1 Pd at 2.18 Å, 1 Bi at 2.26 Å and 1 Ag at 2.45 Å", "F3": "1 Pd at 2.18 Å, 1 Bi at 2.25 Å and 1 Ag at 2.47 Å"}, "shortest_distances_of_other_pairs_Å": {"Ag–Bi": 3.58, "Ag–Pd": 3.6, "Bi–Pd": 3.6}, "lowest_mixture_of_other_formulas": [{"formula": "AgBi4F13", "space_group": "I-4", "share_of_atoms": 0.5, "formation_energy_eV_per_atom": -2.462, "structure_is_by_analogy": true}, {"formula": "Ag2PdF4", "space_group": "P2_1/c", "share_of_atoms": 0.292, "formation_energy_eV_per_atom": -1.288, "structure_is_by_analogy": true}, {"formula": "PdF2", "space_group": "Pa-3", "share_of_atoms": 0.208, "formation_energy_eV_per_atom": -1.412, "structure_is_from": "the Materials Project"}], "energy_above_that_mixture_meV_per_atom": 78}, "notes_on_the_results": {"notes": ["DFT reaches this structure both by itself and after a learned potential has taken the relaxation's first steps. No distortion of lower symmetry was looked for, except any that an order of spins or orbitals brings, so the crystal may be unstable against one.", "Through its 6 F, Ag shares edges with 1 Bi and 1 Pd, and corners with 4 Bi and 4 Pd. Through its 6 F, Bi shares edges with 1 Ag and 1 Pd, and corners with 4 Ag and 4 Pd. Through its 6 F, Pd shares edges with 1 Ag and 1 Bi, and corners with 4 Ag and 4 Bi.", "The formation energy is relative to fcc Ag, rhombohedral Bi, fcc Pd (ferromagnetic in r²SCAN, unlike the real metal; the moments lower that metal by about 10 meV per Pd atom) and F₂ molecules.", "The PdF₂ in the mixture lies 2 meV per atom below its usual form, which is in space group P4_2/mnm (COD 2310524).", "Its band edges weren't searched for again with spin–orbit coupling, so its gap with that may be too wide.", "Without a U, the gap in r²SCAN of a compound with moments on an open d shell can be several times too narrow."]}, "run_times": {"relaxation_and_ground_state": ["The learned potential PET-MAD, first guess at the structure, which DFT may not use (18 atoms): 16 s on 4 vCPUs (AMD EPYC).", "r²SCAN single point, 9 runs (18 atoms): from 10 s (36 k-points, light settings) to 44 s (128 k-points, spin-polarised) on 4 vCPUs (AMD EPYC), summing to 3.2 min.", "r²SCAN single point, 7 runs (36 atoms, spin-polarised): from 12 s (3×3×3 k-mesh, light settings) to 27 s (64 k-points) on 16 vCPUs (AMD EPYC), summing to 2.1 min.", "r²SCAN relaxation (18 atoms, 64 k-points, spin-polarised, 9 steps): 23 s on 16 vCPUs (AMD EPYC).", "r²SCAN relaxation (18 atoms, 18 k-points, spin-polarised, 5 steps): 28 s on 4 vCPUs (AMD EPYC).", "r²SCAN single point with band energies, 3 runs (36 atoms, spin-polarised): from 17 s (9 k-points, bands at 9 k-points) to 42 s (64 k-points, bands at 30 k-points) on 16 vCPUs (AMD EPYC), summing to 86 s.", "r²SCAN+SOC single point with band energies (36 atoms, 9 k-points, bands at 9 k-points): 41 s on 16 vCPUs (AMD EPYC).", "Together these used 90 vCPU-minutes."]}}